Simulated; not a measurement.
{"property": "core-level binding energies and their shifts (XPS)", "surface": "bare Mo(110)", "species": "Si(nPr)(OMe)3 (trimethoxy(propyl)silane), adsorbed whole. 3 of its O are each bonded to 1 Mo of the surface.", "series": ["Core levels after adsorption of Si(nPr)(OMe)3 on the close-packed faces of bare metals, changing the metal", "Core levels after adsorption of Si(nPr)(OMe)3 on the metals, nitrides and oxides that meet in selective deposition, changing the surface"], "slab": "The slab was cut from the bulk crystal, with 4 atomic layers. The lowest 2 are held at the bulk's places. Its pattern was then repeated in a wider cell. Here its cell has 88 Mo, Si, 6 C, 16 H and 3 O in all, on 1.54 nm², which makes 0.65 of the added species per nm².", "definition": "A binding energy is the energy that takes one electron out of that atom's core shell, with the other electrons relaxed and the nuclei held, as in the main line of an X-ray photoelectron spectrum (XPS). It counts from the Fermi level. For a shift from a gas, the clean face's work function is added. A shift is this line less the other, so that a positive one is a higher binding energy. Its initial-state part is the change in the depth of the shell's Kohn–Sham level without a hole, and its final-state part is the rest, which is negative where the hole is better screened. Satellites, multiplets and vibrations are left out.", "method": "Plane-wave PAW DFT in VASP 6.6.1, in r²SCAN, RPBE and PBEsol, all on that one structure, with a cutoff of 450 eV, real-space projectors, Gaussian smearing of 0.15 eV, a shifted 3×3 mesh, and the Coulomb kernel cut off across the vacuum. The PAW files are Mo_sv, Si_GW, C, H and O. Each energy is the difference of two self-consistent total energies, with and without the hole (ΔSCF). The hole is spherical and has no spin, and the rest of the core is frozen. The runs have no spin. The electron goes to the Fermi level. Our own classical correction, for a charge and its mirror image with the calculated dipole, takes out the repulsion of the hole's periodic images. Charges are Bader's, from critic2, and count the hole's own. They're only a rough guide to a shift, since a hole makes its atom's basin swell, and the border between two atoms of one element moves easily. So a species' gain of Bader electrons overstates what the hole draws from the slab, most of all where its atom is bonded to the surface. A bond here is a distance within about 0.4 Å of the sum of two covalent radii.", "scale": "The calculation gives only differences, so each functional is made to match one measured line of each element, which no shift depends on: Si 2p3/2 at 107.1 eV in SiH4 gas (our estimate from the 107.3 eV that Ozaki et al., 2016 give for Si 2p, which we take for the doublet's centre); O 1s at 539.9 eV in H2O gas (as given by Ozaki et al., 2016); C 1s at 290.84 eV in CH4 gas (as given by Wang and Chong, 2025); Mo 3d5/2 at 227.9 eV from the Fermi level in molybdenum (as given by the X-Ray Data Booklet).", "known_errors": "Our lab check was on faces of metals, clean and with atoms or small molecules. r²SCAN missed 19 measured shifts of the substrate's own top atoms by 0.07 eV on average, or 20% of their mean size (RPBE by 0.06 eV and PBEsol by 0.06 eV), and by 0.1 at most, and had the right sign in 15 of the 15 of 0.2 eV or more. It missed 34 binding energies by 0.20 eV on average, or 0.05% (RPBE by 0.26 eV and PBEsol by 0.27 eV), and by 0.7 at most. In a change of those from one species or surface to another it missed by 0.29 eV, or 23% of the changes' mean size. That met our own marks. It had no case like this one, with such a species on this sort of substrate, so these values' errors may be larger. On the molecules by which we chose the PAW files, r²SCAN's shifts differed on average from those of all-electron PySCF, whose whole core relaxes, by 0.18 eV for Si (7%; 6 molecules; 0.11 eV in the final-state part alone), 0.03 eV for O (2%; 8 molecules; 0.05 eV in the final-state part alone), 0.05 eV for C (1%; 10 molecules; 0.03 eV in the final-state part alone) and 0.17 eV for Mo (3%; 4 molecules; 0.04 eV in the final-state part alone). In tests on Al, Cu or Ru, a line moved by 0.02 eV on average and 0.07 at most with the holes twice as far apart, at the same coverage (6 holes, in PBEsol); by 0.01 eV on average and 0.02 at most with a finer k-mesh (6 holes, in PBEsol); by 0.04 eV on average and 0.14 at most with a cutoff of 600 eV and exact projectors (6 holes, in r²SCAN). At the top of a tall species the holes' distance moved one by 0.11 eV. No thicker slab of a metal was tested. No shift of a surface species from a free molecule was checked against measurements, and such a one also has the error of the face's vacuum level. The lines are for this coverage, and include the field of the species in the other cells. In three PBEsol tests outside metals, a quarter of the coverage moved a line by 0.14 to 0.37 eV, or 14 to 27% of the species' change to the vacuum level. A line also depends on its structure: bonds 0.02 Å shorter moved one molecule's Hf 4f by 0.22 eV.", "substrate": {"about": "Its own lines are of a hole in a supercell of 64 atoms of the bulk crystal, at the slab's calculated lattice. The scales' crystals have lattices of their own, so even a pure metal's line can differ a little from the one that sets its scale.", "binding_energy_eV": {"Mo 3d5/2": {"r²SCAN": 227.9, "RPBE": 227.9, "PBEsol": 227.9}}, "clean_face's_work_function_eV": {"r²SCAN": 4.63, "RPBE": 4.45, "PBEsol": 4.74}, "work_function_with_the_species_in_r²SCAN_eV": 3.08}, "lines": [{"line": "Si 2p3/2", "atom": "Si1", "which_is": "Si in Si(nPr)(OMe)3, bonded to 3 O and C", "atoms_like_it_with_itself": 1, "bond_lengths_ang": {"O": [1.65, 1.66, 1.66], "C": [1.86]}, "height_over_the_clean_face's_outermost_heavy_atom_ang": 3.0, "binding_energy_eV": {"r²SCAN": 103.31, "RPBE": 103.14, "PBEsol": 103.04}, "shifts": [{"from": "free Si(nPr)(OMe)3's Si bonded to 3 O and C", "eV": {"r²SCAN": 0.82, "RPBE": 0.61, "PBEsol": 0.75}, "initial-state_part_in_r²SCAN_eV": 2.92, "final-state_part_in_r²SCAN_eV": -2.1}], "in_r²SCAN": {"bader_charge_without_and_with_the_hole_e": [3.08, 2.83], "species'_gain_of_bader_electrons_with_the_hole": 0.54, "correction_for_the_hole's_images_already_included_eV": -0.03}}, {"line": "O 1s", "atom": "O2", "which_is": "O in Si(nPr)(OMe)3, bonded to C and Si, and to Mo of the surface", "atoms_like_it_with_itself": 3, "bond_lengths_ang": {"C": [1.45], "Si": [1.66], "surface Mo": [2.34]}, "height_over_the_clean_face's_outermost_heavy_atom_ang": 2.4, "binding_energy_eV": {"r²SCAN": 533.52, "RPBE": 533.4, "PBEsol": 533.49}, "shifts": [{"from": "free Si(nPr)(OMe)3's O bonded to C and Si", "eV": {"r²SCAN": 0.36, "RPBE": 0.17, "PBEsol": 0.34}, "initial-state_part_in_r²SCAN_eV": 2.96, "final-state_part_in_r²SCAN_eV": -2.6}], "in_r²SCAN": {"bader_charge_without_and_with_the_hole_e": [-1.42, -0.86], "species'_gain_of_bader_electrons_with_the_hole": 0.44, "range_of_the_like_atoms'_initial-state_shifts_from_this_one_eV": [-0.05, 0.08], "correction_for_the_hole's_images_already_included_eV": -0.02}}, {"line": "C 1s", "atom": "C3", "which_is": "C in Si(nPr)(OMe)3, bonded to 3 H and O", "atoms_like_it_with_itself": 3, "bond_lengths_ang": {"H": [1.09, 1.09, 1.09], "O": [1.45]}, "height_over_the_clean_face's_outermost_heavy_atom_ang": 3.1, "binding_energy_eV": {"r²SCAN": 286.79, "RPBE": 286.66, "PBEsol": 286.59}, "shifts": [{"from": "free Si(nPr)(OMe)3's C bonded to 3 H and O (the mean of 3 such atoms, at 292.16 eV in r²SCAN, which lie from 292.09 to 292.29)", "eV": {"r²SCAN": -0.73, "RPBE": -0.94, "PBEsol": -0.77}, "initial-state_part_in_r²SCAN_eV": 1.95, "final-state_part_in_r²SCAN_eV": -2.68}], "in_r²SCAN": {"bader_charge_without_and_with_the_hole_e": [0.38, -0.68], "species'_gain_of_bader_electrons_with_the_hole": 0.54, "range_of_the_like_atoms'_initial-state_shifts_from_this_one_eV": [-0.02, 0.03], "correction_for_the_hole's_images_already_included_eV": -0.01}}, {"line": "C 1s", "atom": "C4", "which_is": "C in Si(nPr)(OMe)3, bonded to 2 H, C and Si", "atoms_like_it_with_itself": 1, "bond_lengths_ang": {"H": [1.1, 1.1], "C": [1.54], "Si": [1.86]}, "height_over_the_clean_face's_outermost_heavy_atom_ang": 4.8, "doubt": "With a hole in every cell the work function is under 2 eV, so the species probably draws too many electrons. In one such test, putting the holes twice as far apart cut those by 30%, and the line by 0.11 eV. The hole draws much of an electron from the slab, although it lies over 4 Å above the surface. That state may be weak in a spectrum, whose main line would then lie higher.", "binding_energy_eV": {"r²SCAN": 285.98, "RPBE": 285.93, "PBEsol": 285.92}, "shifts": [{"from": "free Si(nPr)(OMe)3's C bonded to 2 H, C and Si", "eV": {"r²SCAN": 0.83, "RPBE": 0.62, "PBEsol": 0.77}, "initial-state_part_in_r²SCAN_eV": 2.32, "final-state_part_in_r²SCAN_eV": -1.49}], "in_r²SCAN": {"bader_charge_without_and_with_the_hole_e": [-0.76, -1.39], "species'_gain_of_bader_electrons_with_the_hole": 0.52, "correction_for_the_hole's_images_already_included_eV": -0.1}}, {"line": "C 1s", "atom": "C5", "which_is": "C in Si(nPr)(OMe)3, bonded to 2 H and 2 C", "atoms_like_it_with_itself": 1, "bond_lengths_ang": {"H": [1.09, 1.09], "C": [1.52, 1.54]}, "height_over_the_clean_face's_outermost_heavy_atom_ang": 5.4, "doubt": "With a hole in every cell the work function is under 2 eV, so the species probably draws too many electrons. In one such test, putting the holes twice as far apart cut those by 30%, and the line by 0.11 eV. The hole draws much of an electron from the slab, although it lies over 4 Å above the surface. That state may be weak in a spectrum, whose main line would then lie higher.", "binding_energy_eV": {"r²SCAN": 286.62, "RPBE": 286.56, "PBEsol": 286.52}, "shifts": [{"from": "free Si(nPr)(OMe)3's C bonded to 2 H and 2 C", "eV": {"r²SCAN": 0.68, "RPBE": 0.49, "PBEsol": 0.63}, "initial-state_part_in_r²SCAN_eV": 1.95, "final-state_part_in_r²SCAN_eV": -1.27}], "in_r²SCAN": {"bader_charge_without_and_with_the_hole_e": [0.05, -1.07], "species'_gain_of_bader_electrons_with_the_hole": 0.52, "correction_for_the_hole's_images_already_included_eV": -0.16}}, {"line": "C 1s", "atom": "C6", "which_is": "C in Si(nPr)(OMe)3, bonded to 3 H and C", "atoms_like_it_with_itself": 1, "bond_lengths_ang": {"H": [1.09, 1.09, 1.09], "C": [1.52]}, "height_over_the_clean_face's_outermost_heavy_atom_ang": 6.9, "doubt": "The hole draws much of an electron from the slab, although it lies over 4 Å above the surface. That state may be weak in a spectrum, whose main line would then lie higher.", "binding_energy_eV": {"r²SCAN": 286.61, "RPBE": 286.39, "PBEsol": 286.44}, "shifts": [{"from": "free Si(nPr)(OMe)3's C bonded to 3 H and C", "eV": {"r²SCAN": 0.82, "RPBE": 0.45, "PBEsol": 0.72}, "initial-state_part_in_r²SCAN_eV": 1.84, "final-state_part_in_r²SCAN_eV": -1.02}], "in_r²SCAN": {"bader_charge_without_and_with_the_hole_e": [-0.03, -1.17], "species'_gain_of_bader_electrons_with_the_hole": 0.72, "correction_for_the_hole's_images_already_included_eV": -0.05}}, {"line": "Mo 3d5/2", "atom": "Mo7", "which_is": "surface Mo bonded to 10 Mo, and to O of the species", "atoms_like_it_with_itself": 3, "bond_lengths_ang": {"Mo": "2.71 to 3.16", "species O": [2.34]}, "height_over_the_clean_face's_outermost_heavy_atom_ang": 0.1, "binding_energy_eV": {"r²SCAN": 227.8, "RPBE": 227.78, "PBEsol": 227.8}, "shifts": [{"from": "the substrate's own line", "eV": {"r²SCAN": -0.1, "RPBE": -0.11, "PBEsol": -0.1}, "initial-state_part_in_r²SCAN_eV": 0.06, "final-state_part_in_r²SCAN_eV": -0.16}], "in_r²SCAN": {"bader_charge_without_and_with_the_hole_e": [0.14, -0.3], "correction_for_the_hole's_images_already_included_eV": 0.0}}], "agreement_of_the_functionals": {"shifts_whose_sign_they_agree_on": 6, "shifts_whose_sign_they_disagree_on": 0, "other_shifts_within_0.1_eV_of_zero_in_one_or_more": 1, "their_mean_span": "0.20 eV, or 32% of the shifts' mean size"}, "clean_face's_top_atoms'_binding_energies_in_r²SCAN_eV": ["Mo bonded to 10 Mo, 0.0 Å deep: 227.71", "Mo bonded to 14 Mo, 2.1 Å deep: 228.03"], "structure": {"about": "In Å, with z along the outward normal. The atoms with lines are numbered, and the rest of the species and the slab's nearest atoms follow.", "cell_ang": [[12.963, 0.0, 0.0], [-6.1, 11.862, 0.0], [0.0, 0.0, 24.0]], "atoms": ["Si1 0.00 0.00 0.00", "O2 1.51 -0.42 -0.54", "C3 -1.09 -2.44 0.09", "C4 -0.06 0.01 1.85", "C5 -1.48 0.22 2.42", "C6 -1.50 0.18 3.94", "Mo7 1.61 -0.60 -2.87", "H -2.51 0.33 4.33", "H -1.13 -0.78 4.32", "H -0.86 0.96 4.36", "H -2.15 -0.55 2.03", "H -1.89 1.17 2.07", "H 0.61 0.78 2.26", "H 0.35 -0.94 2.22", "C -0.59 2.69 0.18", "O -0.50 1.46 -0.58", "H -0.32 2.51 1.22", "H -1.62 3.05 0.10", "H 0.09 3.41 -0.27", "C 2.72 -0.37 0.25", "H 3.26 0.54 0.00", "H 2.48 -0.41 1.31", "H 3.32 -1.24 -0.04", "O -1.05 -1.15 -0.56", "H -1.25 -2.31 1.16", "H -1.93 -2.99 -0.34", "H -0.16 -2.99 -0.10", "Mo -0.69 1.56 -2.88", "Mo -1.09 -1.16 -2.90", "Mo 0.45 0.46 -5.08", "Mo 2.75 -1.68 -5.10", "Mo 1.24 -3.32 -2.99", "Mo 4.29 -0.06 -2.98", "Mo 2.01 2.12 -3.00", "Mo -1.45 -3.86 -2.97", "Mo -0.31 4.27 -2.98", "Mo 3.12 1.00 -5.09", "Mo 0.08 -2.21 -5.09", "Mo 3.91 -2.77 -2.96", "Mo -2.99 3.72 -2.96", "Mo -3.76 -1.68 -2.97"]}, "run_times": ["the ground state of a slab in VASP, in PBEsol and then RPBE and then r²SCAN (114 atoms): 6,638 s on 16 vCPUs (AMD EPYC).", "a core hole of a slab in VASP, in PBEsol and then RPBE and then r²SCAN, 7 runs (114 atoms): 6,788 to 14,374 s each on 16 vCPUs (AMD EPYC, Intel Xeon)."]}